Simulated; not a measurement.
{"material": "Hf0.5Zr0.5O2 with Mg on 3.12% of the cation sites and compensating vacancies on 1.56% of the O sites, as a (001) film at -1% biaxial strain", "wanted": "its permittivity, stiffness and piezoelectric constants", "series": ["Hf0.5Zr0.5O2 with 1 X on cation sites and 1 anion vacancy, in a cell of 32 formula units, as a (001) film at -1% strain: the element X changes", "Hf0.5Zr0.5O2 with 1 Mg on cation sites and 1 anion vacancy, in a cell of 32 formula units, as a (001) film: the strain changes", "Fluorite oxides with 1 Mg on cation sites and 1 anion vacancy, in a cell of 32 formula units, as a (001) film at -1% strain: the host changes"], "method": "Plane-wave PAW DFT in our DFT code, at 0 K, in a neutral periodic cell of 32 formula units, Zr16Hf15MgO63, with a smooth cutoff centred at 570 eV (510 in HSE06). Structures were searched with the learned potential PET-MAD, and relaxed on the forces of r²SCAN+rVV10. The cations are in one fixed quasi-random arrangement. Vacancies and guest anions are on the lowest sites that a search of each stress-free phase found. The search for the tetragonal phase leans against forms in which Hf and Zr lose their eighth bond, so such a form can lie lower. The film is a bulk cell with no surfaces, whose plane is held at this strain from the same composition's stress-free polar phase (positive is tensile). It can stretch and shear out of that plane. The other phases are clamped to that plane, each in the lowest of the orientations that fit it best. One that wasn't found may last in an orientation that fits less well. Values in r²SCAN, PBEsol and LDA are each relaxed again in that functional, on its own lattice. Gaps are between the last filled and the first empty level on four k-points that include Γ, after a search for lower electronic states, and HSE06's are on the r²SCAN+rVV10 structures. Optical permittivities and Born charges are by perturbation theory, on k-points that our DFT code refines. The ions' harmonic response, the stiffness and the Berry phases are by finite differences on the k-point (¼, ¼, ¼).", "definitions": "Permittivities are relative and at fixed strain, stiffnesses are at fixed field, and piezoelectric constants are the proper ones. All are those of one domain, with no part from moving walls, hopping defects or a change of phase. Axes 1, 2 and 3 are x, y and z, which lie along or near each cell's a, b and c. In the polar phase a is the long axis, and c points along the polarisation as counted from the fluorite structure. The tetragonal phase has a cell like the fluorite's, and its fourfold axis is that of its largest shift, which is usually a. d33f is along the normal of the film, with the plane across it clamped. A mean is a third of the trace. Stiffnesses are the slopes of the stress in the strained state, and C13 is that of σ3. The effective polar frequency is that at which one vibration with all the Born charges' strength would give the ions' part of the permittivity. The shifts are means along axis 3, for a field or a strain along it, and linearity is tested only there. Coordinations are Hoppe's effective ones.", "known_errors": ["Mean errors of r²SCAN+rVV10 against measurements at room temperature, with marks that were set beforehand: monoclinic and polar fluorites' static permittivity, 17% on 4 values (mark 25%); bulk yttria-stabilised zirconia's static permittivity, 21% on 4 values (mark 20%) and 44% on 1 change with doping, which misses; doped tetragonal and cubic films' static permittivity, 41% on 6 values (mark 25%), which misses; yttria-stabilised zirconia's optical permittivity, 9% on 1 value (mark 10%).", "For HfO2 and its alloys alone, the sizes were off by these amounts: static permittivity −31 to +145% (8 values).", "For ZrO2 and its alloys alone, the sizes were off by these amounts: static permittivity −11 to +27% (6 values); optical permittivity +9% (1 value).", "Laboratories differ by up to about half on these permittivities. Stiffnesses, piezoelectric constants, strained films and uncompensated vacancies weren't checked against measurements.", "Against denser k-meshes, in one or two doped cells, the semilocal permittivities, stiffnesses and e33 moved by 0.2% at most, and the shears' e by under 2%, but the one k-point splits tetragonal HfO2's two equal principal values by up to 6%.", "In 16 polar cells VASP, along our DFT code's patterns of shifts, differed on average by 2.9% in the ions' part of ε33, 3.7% in e33 and 0.6% in C33.", "In 3 doped hafnias, the standard deviation between two or three quasi-random arrangements was 0 to 2% in the monoclinic phase's mean static permittivity, 1 to 5% in the polar one's, 18 to 39% in the tetragonal one's and 7 to 43% in e33.", "In 5 doped zirconias, the standard deviation between two or three quasi-random arrangements was 0 to 1% in the monoclinic phase's mean static permittivity, 1 to 10% in the polar one's, 2 to 7% in the tetragonal one's and 3 to 32% in e33."], "phases": {"polar orthorhombic (Pca2₁)": {"mean_static_permittivity": {"r²SCAN+rVV10": 22.1, "r²SCAN": 22.7, "PBEsol": 23.3, "LDA": 22.2}, "static_permittivity_normal_to_the_film": {"r²SCAN+rVV10": 24.2, "r²SCAN": 24.7, "PBEsol": 25.0, "LDA": 23.9}, "static_permittivity_11_22_33": {"r²SCAN+rVV10": [19.2, 23.0, 24.2], "r²SCAN": [19.6, 23.7, 24.7], "PBEsol": [20.3, 24.7, 25.0], "LDA": [19.3, 23.5, 23.9]}, "mean_optical_permittivity": {"r²SCAN+rVV10": 4.83, "r²SCAN": 4.81, "PBEsol": 5.25, "LDA": 5.26}, "e33_C_per_m2": {"r²SCAN+rVV10": -1.0, "r²SCAN": -0.85, "PBEsol": -0.94, "LDA": -1.15}, "e31_C_per_m2": {"r²SCAN+rVV10": -0.93, "r²SCAN": -1.15, "PBEsol": -0.89, "LDA": -0.59}, "e32_C_per_m2": {"r²SCAN+rVV10": -1.57, "r²SCAN": -1.54, "PBEsol": -1.5, "LDA": -1.49}, "e15_C_per_m2": {"r²SCAN+rVV10": -0.1, "r²SCAN": -0.15, "PBEsol": -0.1, "LDA": -0.04}, "e24_C_per_m2": {"r²SCAN+rVV10": 0.75, "r²SCAN": 0.74, "PBEsol": 0.79, "LDA": 0.83}, "d33f_pm_per_V": {"r²SCAN+rVV10": -2.47, "r²SCAN": -2.09, "PBEsol": -2.42, "LDA": -2.81}, "C11_C22_C33_GPa": {"r²SCAN+rVV10": [412, 397, 407], "r²SCAN": [395, 397, 407], "PBEsol": [395, 382, 391], "LDA": [423, 400, 408]}, "C23_C13_C12_GPa": {"r²SCAN+rVV10": [140, 128, 173], "r²SCAN": [138, 120, 163], "PBEsol": [137, 127, 168], "LDA": [146, 142, 187]}, "C44_C55_C66_GPa": {"r²SCAN+rVV10": [88, 91, 131], "r²SCAN": [87, 86, 127], "PBEsol": [82, 85, 124], "LDA": [85, 93, 132]}, "gap_eV": {"r²SCAN+rVV10": 4.13, "r²SCAN": 4.19, "PBEsol": 3.69, "LDA": 3.67, "HSE06": 5.28}, "lattice_constants_A": {"r²SCAN+rVV10": [5.189, 4.988, 5.107], "r²SCAN": [5.205, 4.999, 5.12], "PBEsol": [5.181, 4.983, 5.101], "LDA": [5.136, 4.946, 5.061]}, "what_explains_them_in_r²SCAN+rVV10": {"angles_deg": [89.8, 90.2, 90.0], "volume_per_cation_site_A3": 33.05, "density_g_per_cm3": 8.117, "by_element": {"Mg": {"coordination": 5.6, "bond_A": 2.102, "bader_charge_e": 1.77, "mean_born_charge_e": 2.26, "shift_against_O_pm_per_MV_per_cm": 1.1, "shift_against_O_pm_per_percent_of_strain": -1.44}, "Hf": {"coordination": 6.7, "bond_A": 2.12, "bader_charge_e": 2.72, "mean_born_charge_e": 5.21, "shift_against_O_pm_per_MV_per_cm": 0.75, "shift_against_O_pm_per_percent_of_strain": -0.82}, "Zr": {"coordination": 6.7, "bond_A": 2.135, "bader_charge_e": 2.69, "mean_born_charge_e": 5.31, "shift_against_O_pm_per_MV_per_cm": 0.83, "shift_against_O_pm_per_percent_of_strain": -0.85}, "O": {"coordination": 3.4, "bond_A": 2.126, "bader_charge_e": -1.36, "mean_born_charge_e": -2.62}}, "mean_stress_in_the_plane_GPa": -4.7, "anions'_mean_polar_shift_A": 0.281, "vacancies'_and_guest_anions'_sites": [{"what": "anion vacancy", "bonded_sites": ["Hf", "Mg", "Zr"], "nearest_dopant_A": 2.0}], "effective_polar_frequency_per_cm": 315, "ions'_part_of_the_permittivity_33": {"linear": 19.4, "between fields of ±1 MV/cm": 19.4}, "with_the_ions_clamped": {"e33_C_per_m2": 0.62, "C33_GPa": 442}, "ions'_part_of_e33_C_per_m2": {"linear": -1.63, "between strains of ±0.5%": -1.63}}}, "tetragonal (P4₂/nmc)": {"orientation": "It has its fourfold axis in the film's plane.", "mean_static_permittivity": {"r²SCAN+rVV10": 50.8, "r²SCAN": 61.9, "PBEsol": 54.1, "LDA": 43.0}, "static_permittivity_normal_to_the_film": {"r²SCAN+rVV10": 69.9, "r²SCAN": 93.3, "PBEsol": 73.8, "LDA": 56.9}, "static_permittivity's_principal_values": {"r²SCAN+rVV10": [18.5, 63.7, 70.3], "r²SCAN": [18.6, 65.9, 101.2], "PBEsol": [19.7, 68.6, 73.8], "LDA": [19.8, 51.5, 57.7]}, "mean_optical_permittivity": {"r²SCAN+rVV10": 4.87, "r²SCAN": 4.84, "PBEsol": 5.31, "LDA": 5.32}, "gap_eV": {"r²SCAN+rVV10": 4.6, "r²SCAN": 4.64, "PBEsol": 4.12, "LDA": 4.08, "HSE06": 5.74}, "lattice_constants_A": {"r²SCAN+rVV10": [5.189, 4.988, 5.082], "r²SCAN": [5.205, 4.999, 5.098], "PBEsol": [5.181, 4.983, 5.074], "LDA": [5.136, 4.946, 5.03]}, "share_of_Hf_and_Zr_with_eight_bonds_of_those_that_vacancies_allow": {"r²SCAN+rVV10": 1.0, "r²SCAN": 1.0, "PBEsol": 1.0, "LDA": 1.0}, "what_explains_them_in_r²SCAN+rVV10": {"angles_deg": [90.2, 90.3, 90.0], "volume_per_cation_site_A3": 32.88, "density_g_per_cm3": 8.158, "by_element": {"Mg": {"coordination": 5.1, "bond_A": 2.092, "bader_charge_e": 1.77, "mean_born_charge_e": 2.3, "shift_against_O_pm_per_MV_per_cm": 4.48}, "Hf": {"coordination": 6.6, "bond_A": 2.13, "bader_charge_e": 2.73, "mean_born_charge_e": 5.26, "shift_against_O_pm_per_MV_per_cm": 2.69}, "Zr": {"coordination": 6.7, "bond_A": 2.15, "bader_charge_e": 2.7, "mean_born_charge_e": 5.39, "shift_against_O_pm_per_MV_per_cm": 2.61}, "O": {"coordination": 3.4, "bond_A": 2.139, "bader_charge_e": -1.36, "mean_born_charge_e": -2.66}}, "mean_stress_in_the_plane_GPa": -3.2, "anions'_mean_tetragonal_shift_along_a_b_c_A": [0.25, 0.01, 0.0], "vacancies'_and_guest_anions'_sites": [{"what": "anion vacancy", "bonded_sites": ["Hf", "Hf", "Mg", "Zr"], "nearest_dopant_A": 2.0}], "effective_polar_frequency_per_cm": 194, "ions'_part_of_the_permittivity_33": {"linear": 64.9, "between fields of ±1 MV/cm": 66.5}}}, "monoclinic (P2₁/c)": {"orientation": "It has its long axis (when stress-free) along the film's normal and its twofold axis in the film's plane.", "mean_static_permittivity": {"r²SCAN+rVV10": 17.7, "r²SCAN": 18.1, "PBEsol": 18.6, "LDA": 17.6}, "static_permittivity_normal_to_the_film": {"r²SCAN+rVV10": 15.2, "r²SCAN": 15.5, "PBEsol": 15.8, "LDA": 15.0}, "static_permittivity's_principal_values": {"r²SCAN+rVV10": [14.8, 18.8, 19.5], "r²SCAN": [15.1, 19.3, 19.8], "PBEsol": [15.5, 19.7, 20.6], "LDA": [14.7, 18.6, 19.6]}, "mean_optical_permittivity": {"r²SCAN+rVV10": 4.69, "r²SCAN": 4.66, "PBEsol": 5.08, "LDA": 5.09}, "gap_eV": {"r²SCAN+rVV10": 4.35, "r²SCAN": 4.35, "PBEsol": 3.78, "LDA": 3.78, "HSE06": 5.47}, "lattice_constants_A": {"r²SCAN+rVV10": [5.189, 4.988, 5.308], "r²SCAN": [5.205, 4.999, 5.337], "PBEsol": [5.181, 4.983, 5.319], "LDA": [5.136, 4.946, 5.267]}, "what_explains_them_in_r²SCAN+rVV10": {"angles_deg": [98.3, 90.0, 90.0], "volume_per_cation_site_A3": 33.98, "density_g_per_cm3": 7.895, "by_element": {"Mg": {"coordination": 5.8, "bond_A": 2.11, "bader_charge_e": 1.76, "mean_born_charge_e": 2.26, "shift_against_O_pm_per_MV_per_cm": 0.58}, "Hf": {"coordination": 6.6, "bond_A": 2.115, "bader_charge_e": 2.71, "mean_born_charge_e": 5.15, "shift_against_O_pm_per_MV_per_cm": 0.41}, "Zr": {"coordination": 6.6, "bond_A": 2.126, "bader_charge_e": 2.68, "mean_born_charge_e": 5.23, "shift_against_O_pm_per_MV_per_cm": 0.44}, "O": {"coordination": 3.4, "bond_A": 2.121, "bader_charge_e": -1.35, "mean_born_charge_e": -2.59}}, "mean_stress_in_the_plane_GPa": -5.2, "vacancies'_and_guest_anions'_sites": [{"what": "anion vacancy", "bonded_sites": ["Hf", "Mg", "Zr"], "nearest_dopant_A": 2.0}], "effective_polar_frequency_per_cm": 358, "ions'_part_of_the_permittivity_33": {"linear": 10.7, "between fields of ±1 MV/cm": 10.7}}}}, "changes": {"from": "Hf0.5Zr0.5O2 with Mg on 3.12% of the cation sites and compensating vacancies on 1.56% of the O sites, as a (001) film at 0% biaxial strain", "the polar phase's static permittivity normal to the film": {"r²SCAN+rVV10": -0.3, "r²SCAN": -0.6, "PBEsol": -0.4, "LDA": -0.1, "methods_agree_on_the_sign": "too close to tell"}, "the polar phase's e33, in C/m²": {"r²SCAN+rVV10": 0.34, "r²SCAN": 0.36, "PBEsol": 0.33, "LDA": 0.29, "methods_agree_on_the_sign": "yes"}, "the polar phase's d33 with its plane clamped, in pm/V": {"r²SCAN+rVV10": 0.96, "r²SCAN": 1.02, "PBEsol": 0.98, "LDA": 0.91, "methods_agree_on_the_sign": "yes"}, "the tetragonal phase's static permittivity normal to the film, with its fourfold axis in the film's plane": {"r²SCAN+rVV10": -26.4, "r²SCAN": -47.2, "PBEsol": -25.5, "LDA": -10.0, "methods_agree_on_the_sign": "yes", "note": "In at least one method the other case's tetragonal cell is stable only as it's held."}, "the monoclinic phase's static permittivity normal to the film, with its long axis (when stress-free) along the film's normal and its twofold axis in the film's plane": {"r²SCAN+rVV10": -0.2, "r²SCAN": -0.3, "PBEsol": -0.3, "LDA": -0.2, "methods_agree_on_the_sign": "too close to tell"}}, "r²SCAN+rVV10_structure_of_the_polar_phase": {"cell_A": [[10.378, 0.0, 0.0], [0.0, 9.975, 0.0], [-0.033, 0.029, 10.215]], "fractional_positions": {"Mg": "0.9729 0.9707 0.9879", "Hf": "0.9828 0.9901 0.5036; 0.0153 0.7622 0.2505; 0.9826 0.4943 0.5027; 0.0151 0.2568 0.7485; 0.7329 0.7604 0.5005; 0.7324 0.2583 0.5009; 0.5168 0.7597 0.7496; 0.5159 0.7614 0.2516; 0.4891 0.4944 0.9979; 0.4833 0.4917 0.4979; 0.5189 0.2596 0.7488; 0.2622 0.9889 0.2515; 0.2297 0.7629 0.0024; 0.2327 0.7601 0.5005; 0.2514 0.2638 0.9879", "Zr": "0.0145 0.7607 0.7531; 0.9864 0.4876 0.9991; 0.0095 0.2638 0.2653; 0.7684 0.9910 0.7513; 0.7719 0.9903 0.2469; 0.7350 0.7594 0.0019; 0.7660 0.4903 0.7516; 0.7651 0.4944 0.2491; 0.7391 0.2532 0.0027; 0.4823 0.9894 0.0010; 0.4832 0.9899 0.5010; 0.5170 0.2583 0.2504; 0.2620 0.9881 0.7546; 0.2655 0.4962 0.7464; 0.2651 0.4935 0.2442; 0.2354 0.2585 0.4993", "O": "0.8647 0.8490 0.8722; 0.8809 0.8526 0.6234; 0.8691 0.8548 0.3766; 0.8766 0.8437 0.1276; 0.9364 0.5851 0.8189; 0.8160 0.5899 0.5687; 0.9342 0.5900 0.3203; 0.8150 0.5833 0.0634; 0.8710 0.3494 0.8757; 0.8814 0.3536 0.6249; 0.8659 0.3566 0.3788; 0.8874 0.3543 0.1282; 0.9345 0.0875 0.8097; 0.8142 0.0879 0.5658; 0.9362 0.0891 0.3251; 0.8400 0.0955 0.0752; 0.6150 0.8953 0.8759; 0.6312 0.8943 0.6253; 0.6178 0.8956 0.3754; 0.6304 0.8976 0.1256; 0.6829 0.6600 0.8177; 0.5652 0.6610 0.5673; 0.6834 0.6625 0.3195; 0.5653 0.6612 0.0731; 0.6193 0.3948 0.8746; 0.6318 0.3954 0.6240; 0.6170 0.3959 0.3753; 0.6357 0.3935 0.1236; 0.6825 0.1596 0.8209; 0.5655 0.1607 0.5701; 0.6862 0.1616 0.3188; 0.5687 0.1571 0.0700; 0.3674 0.8525 0.8765; 0.3800 0.8530 0.6265; 0.3674 0.8529 0.3755; 0.3794 0.8541 0.1262; 0.4359 0.5903 0.8175; 0.3166 0.5896 0.5658; 0.4333 0.5887 0.3156; 0.3145 0.5855 0.0631; 0.3737 0.3582 0.8691; 0.3840 0.3543 0.6219; 0.3657 0.3560 0.3704; 0.3890 0.3561 0.1188; 0.4290 0.0944 0.8239; 0.3145 0.0887 0.5710; 0.4318 0.0887 0.3186; 0.3038 0.0903 0.0703; 0.1174 0.8924 0.8778; 0.1305 0.8958 0.6259; 0.1175 0.8960 0.3781; 0.1293 0.8957 0.1283; 0.1839 0.6607 0.8224; 0.0681 0.6604 0.5705; 0.1855 0.6616 0.3199; 0.0709 0.6508 0.0784; 0.1223 0.3943 0.8740; 0.1319 0.3951 0.6233; 0.1158 0.4000 0.3743; 0.1324 0.3588 0.1199; 0.1796 0.1588 0.8277; 0.0656 0.1620 0.5676; 0.1800 0.1599 0.3159"}}, "run_times": ["one phase's search with PET-MAD, and its r²SCAN+rVV10 relaxations in our DFT code, 6 runs (95 atoms): 523 to 2,620 s each on 4 vCPUs (AMD EPYC).", "one phase's r²SCAN+rVV10 relaxations in our DFT code as a clamped film, with starts and steps from PET-MAD, 3 runs (95 atoms): 183 to 443 s each on 8 vCPUs (AMD EPYC, Intel Xeon).", "r²SCAN+rVV10 relaxations and responses to fields and strains, for 3 phases, in our DFT code (95 atoms): 6,308 s on 16 vCPUs (AMD EPYC 9755).", "the phases relaxed again in r²SCAN, in our DFT code, with steps from PET-MAD (95 atoms): 360 s on 8 vCPUs (Intel Xeon).", "r²SCAN relaxations and responses to fields and strains, for 3 phases, in our DFT code (95 atoms): 3,010 s on 16 vCPUs (Intel Xeon).", "the phases relaxed again in PBEsol, in our DFT code, with steps from PET-MAD (95 atoms): 103 s on 8 vCPUs (AMD EPYC).", "PBEsol relaxations and responses to fields and strains, for 3 phases, in our DFT code (95 atoms): 4,399 s on 16 vCPUs (Intel Xeon).", "the phases relaxed again in LDA, in our DFT code, with steps from PET-MAD (95 atoms): 466 s on 8 vCPUs (Intel Xeon).", "LDA relaxations and responses to fields and strains, for 3 phases, in our DFT code (95 atoms): 1,499 s on 16 vCPUs (Intel Xeon 6975P-C).", "HSE06 single points in our DFT code, with a search for lower electronic states (95 atoms): 1,587 s on 16 vCPUs (Intel Xeon)."]}